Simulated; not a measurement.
{"formula": "TlMnCl3", "space_group": "Pnma", "property": "magnetic ordering temperature, exchange couplings and magnons", "method": {"name": "r²SCAN+U+rVV10 (U = 1.7 eV on Mn) fit to collinear orders' energies, with a classical Monte Carlo", "program": "The DFT code and UppASD 6.0.2", "known_error": "On oxides and fluorides with a U it was mostly too low, and came within a quarter of the measured ordering temperature for 7 of 9 in our first test but only 1 of 11 in a second, where it gave 0.1 to 2 times the measured one, and it was far too high for a ferromagnetic iodide."}, "notes": ["These values belong to the calculated collinear order, which may well not be the real one, and another order would have others.", "The couplings are from the energies of collinear orders, with the relaxed crystal held. 12 runs were made, in cells of up to 40 atoms. The k-meshes have 12 to 20 points.", "The Curie–Weiss temperature is much rougher than an ordering temperature, and can have the wrong sign where couplings compete.", "With the same couplings, quantum spins S would have mean-field and Curie–Weiss temperatures (S + 1)/S times as large as these classical ones.", "With a U the couplings and magnons may still be too strong. Classical spins order too low, which can hide that in the temperature.", "The values leave out spin–orbit coupling.", "The remaining notes are on the crystal's structure and ground state.", "In our tests on five chlorides and bromides, the gap in r²SCAN with a U was up to 1.5 eV too narrow.", "With spin–orbit coupling a gap in r²SCAN+U+rVV10 is usually too narrow, so it needn't be nearer the real one than the gap without.", "r²SCAN+U+rVV10 can choose the wrong magnetic order, or give one to a crystal that really has none."], "caution": "Some of these results are doubtful; see the notes after them.", "structure": {"cell": {"a": 8.848, "b": 3.807, "c": 14.618}, "sites": [["Tl", "4c", 0.0643, 0.25, 0.1752], ["Mn", "4c", 0.3367, 0.25, 0.9439], ["Cl", "4c", 0.2196, 0.25, 0.7925], ["Cl", "4c", 0.3264, 0.25, 0.5022], ["Cl", "4c", 0.4758, 0.25, 0.1002]], "relaxed_in": "r²SCAN+U+rVV10 (U = 1.7 eV on Mn)", "starting_structure": "a calculated one from the Materials Project"}, "values": {"neel_temperature_K": null}, "ground_state": {"method": "r²SCAN+U+rVV10", "program": "dft", "energy_above_hull_meV_per_atom": 0, "magnetic_order": "antiferromagnetic", "kind_of_order_is_decided_in_this_method": false}, "notes_on_the_results": {"notes": ["The fit is too poor for any of the figures below to be given as a value. Such a misfit comes from couplings of more than two spins, from orbitals that are filled differently in different orders, or from longer couplings than could be fitted.", "They are fitted to E = −Σ J e·e over pairs of unit vectors, so a positive J favours parallel spins. There are 5 couplings, out to 7.7 Å, which take in those of longer bonds. Of the couplings, 4 are too small to tell from none, and taken as none. The fit has no separate term for 2 bonds within that reach. The fit misses the energies by 0.22 meV per spin, where those energies span 2.6 meV per spin. The spins are Mn 5.0 μB, by the orders' net moments.", "The chief couplings in meV, each with the first atom's number of such neighbours: Mn–Mn +1.17 (2 at 3.83 Å).", "All of one atom's couplings add up to: Mn +2.35 meV.", "In the model this order is stable against every small turn, so no spiral, canting or other order lies lower.", "In a classical Monte Carlo (UppASD) it orders at 0.24 K, against 9.1 K in mean field. Its couplings of over a twentieth of the strongest join the spins only into chains. The Monte Carlo's figure then rests on what little holds the order together, and on the shape of the sample that was simulated, so it isn't given as a value. Whether and where the real crystal orders would also depend on quantum fluctuations and on the anisotropy, which is left out. The Curie–Weiss temperature is +9.1 K.", "Magnons, by UppASD's linear spin-wave theory without anisotropy: their band is 1.9 meV wide, and a softer mode lies below the long waves, so no speed is given for them.", "The remaining notes are on the crystal's structure and ground state.", "The magnetic order is undecided, since the lowest states are too close to rank with confidence.", "The gap depends on the order: in r²SCAN+U+rVV10 and on the same k-points, another state, with a net moment of 5.0 μB per formula unit, has a gap that is 0.15 eV narrower."]}, "run_times": {"this_property": ["r²SCAN+U+rVV10 single point, 9 runs (spin-polarised): from 11 s (20 atoms, 20 k-points) to 26 s (40 atoms, 18 k-points) on 16 vCPUs (AMD EPYC), summing to 2.4 min.", "r²SCAN+U+rVV10 single point, 3 runs (20 atoms, 20 k-points, spin-polarised): 34 to 47 s each on 4 vCPUs (AMD EPYC), summing to 2.1 min.", "UppASD, classical Heisenberg Monte Carlo temperature scan with the model's ground state and spin waves (4 spins and 4 couplings per cell, supercells of some thousands of spins): 16 s on 16 vCPUs (Intel Xeon).", "Together these used 51 vCPU-minutes."]}}